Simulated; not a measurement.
{"formula": "GaNbO4", "space_group": "Pnc2", "property": "dielectric response", "method": {"name": "r²SCAN perturbation theory, at 0 K", "program": "dft"}, "notes": ["The indices and the reflectance, at normal incidence, hold well below the gap and above the vibrations, and the polarisability is by Clausius and Mossotti's relation. A single permittivity is a mean over directions, and the single index and the reflectance follow from the mean electronic permittivity. The principal indices are listed lowest first, and the birefringence is their spread.", "Tensors have x along a and y in the plane of a and b, and a Born tensor is that of the atom at its site's listed position, with a row for each direction of the field. An element's sites are numbered in the structure's order.", "The listed frequencies are harmonic, at Γ and transverse, with each degenerate set given once. Stability away from Γ wasn't calculated.", "The static permittivity is for a cell that keeps its shape, so it leaves out any part from a piezoelectric strain.", "The remaining notes are on the crystal's structure and ground state.", "In a wide-gap oxide of Ti, V, Nb, Ta, Mo or W, the gap in r²SCAN is typically 0 to 15% below the measured edge of absorption, by our tests."], "caution": "Some of these results are doubtful; see the notes after them.", "values": {"static_permittivity": 25.6, "electronic_permittivity": 5.06, "ionic_permittivity": 20.5, "refractive_index": 2.25, "principal_refractive_indices": [2.168, 2.258, 2.323], "birefringence": 0.155, "reflectance_below_the_gap": 0.148, "electronic_polarisability_Å3_per_formula_unit": 8.77, "static_permittivity_tensor": [[29.1, 0, 0], [0, 29.3, 0], [0, 0, 18.3]], "electronic_permittivity_tensor": [[5.1, 0, 0], [0, 5.4, 0], [0, 0, 4.7]], "born_charges_e": [{"site": "Ga", "mean": 3.83, "tensor": [[4.53, 0.77, 0], [-0.17, 3.68, 0], [0, 0, 3.27]]}, {"site": "Nb", "mean": 6.29, "tensor": [[5.56, -0.55, 0], [0.35, 7.34, 0], [0, 0, 5.97]]}, {"site": "O1", "mean": -2.45, "tensor": [[-2.97, 0.95, -0.39], [1.14, -2.36, -0.07], [-0.3, -0.19, -2.01]]}, {"site": "O2", "mean": -2.61, "tensor": [[-2.08, -0.69, 0.17], [-0.87, -3.14, 1.58], [0.4, 1.46, -2.61]]}], "infrared_active_frequencies_cm-1": [119, 145, 176, 186, 204, 208, 224, 265, 269, 276, 326, 340, 357, 370, 417, 432, 451, 459, 490, 501, 540, 613, 678, 741, 741], "permittivity_that_each_adds": [3.92, 0.0, 0.03, 0.08, 1.0, 4.55, 1.12, 0.04, 2.65, 1.15, 0.85, 0.04, 0.33, 0.01, 0.26, 0.3, 0.36, 0.97, 0.68, 0.38, 1.02, 0.34, 0.28, 0.07, 0.07], "other_optical_frequencies_cm-1": [199, 256, 332, 412, 458, 571, 639, 854], "highest_polar_longitudinal_frequency_cm-1": 851}, "structure": {"cell": {"a": 4.913, "b": 4.657, "c": 5.58}, "sites": [["Ga", "2a", 0, 0, 0], ["Nb", "2b", 0.5, 0, 0.3658], ["O", "4c", 0.1809, 0.2295, 0.2783], ["O", "4c", 0.3248, 0.7241, 0.5569]], "relaxed_in": "r²SCAN", "starting_structure": "a calculated one from the Alexandria database"}, "ground_state": {"method": "r²SCAN", "program": "dft", "energy_above_hull_meV_per_atom": 22, "magnetic_order": "none"}, "notes_on_the_results": {"notes": ["The k-mesh may be coarse for the vibrations. It wasn't refined further, since a small error in their forces would change the static permittivity by under 4%.", "Of the 20.5 that the ions add to the mean permittivity, 4.55 comes from the vibration at 208 cm⁻¹ (kinetic energy 76% O and 19% Nb), 3.92 from that at 119 cm⁻¹ (62% Ga and 29% Nb) and 2.65 from that at 269 cm⁻¹ (82% O and 15% Ga). The polar vibrations' mean frequency, weighted by what each adds and taken over inverse squares, is 200 cm⁻¹.", "The lowest optical vibration's kinetic energy is 62% Ga and 29% Nb, and the highest one's 97% O.", "The remaining notes are on the crystal's structure and ground state.", "The crystal lies 22 meV per atom above another structure of this formula, one from the Materials Project in space group C2/m."], "on_the_method": {"known_error": "In our tests against measurements, in r²SCAN, electronic permittivities over 5, in transition metals' compounds, were typically 16% too high (12 crystals), and static ones from 20 to 40 were 16% off (20, mostly measured at room temperature)."}}, "run_times": {"this_property": ["r²SCAN DFPT Γ-point phonons, permittivity and Born charges with their ground state (12 atoms, 72 k-points, further k-points of its own for the field's response): 25 s on 16 vCPUs (AMD EPYC)."]}}